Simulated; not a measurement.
{"formula": "Ba2Bi2O2Te3", "space_group": "C2/m", "property": "dielectric response", "method": {"name": "r²SCAN perturbation theory for the field, and r²SCAN+rVV10 finite displacements for the vibrations, at 0 K", "program": "dft", "known_error": "In our tests of r²SCAN on salts of Pb or Bi, without spin–orbit coupling, the static permittivity was typically 17% from the measured one and up to 68% (12 crystals), and the electronic permittivity was typically 26% too low where it was over 10 (6 crystals)."}, "notes": ["The indices and the reflectance, at normal incidence, hold well below the gap and above the vibrations, and the polarisability is by Clausius and Mossotti's relation. A single permittivity is a mean over directions, and the single index and the reflectance follow from the mean electronic permittivity. The principal indices are listed lowest first, and the birefringence is their spread.", "Tensors have x along a and y in the plane of a and b, and a Born tensor is that of the atom at its site's listed position, with a row for each direction of the field. An element's sites are numbered in the structure's order.", "The listed frequencies are harmonic, at Γ and transverse, with each degenerate set given once. Stability away from Γ wasn't calculated.", "The remaining notes are on the crystal's structure and ground state.", "Without spin–orbit coupling, the gap in r²SCAN+rVV10 of a compound of Pb, Bi or Po can be far wider than the real one, as it is in PbTe and Bi₂Te₃.", "With spin–orbit coupling a gap in r²SCAN+rVV10 is usually too narrow, so it needn't be nearer the real one than the gap without."], "structure": {"cell": {"a": 14.518, "b": 4.378, "c": 9.961, "beta": 121.57}, "sites": [["Ba", "4i", 0.1124, 0, 0.4072], ["Bi", "4i", 0.3136, 0, 0.8603], ["O", "4i", 0.3126, 0, 0.648], ["Te", "2a", 0, 0, 0], ["Te", "4i", 0.3637, 0, 0.2655]], "relaxed_in": "r²SCAN+rVV10", "starting_structure": "a calculated one, made by putting other elements into a structure from the Materials Project or the Crystallography Open Database and relaxing it with the learned potential PET-OMat"}, "values": {"static_permittivity": 36.8, "electronic_permittivity": 10.4, "ionic_permittivity": 26.4, "refractive_index": 3.23, "principal_refractive_indices": [2.402, 3.298, 3.827], "birefringence": 1.426, "reflectance_below_the_gap": 0.278, "electronic_polarisability_Å3_per_formula_unit": 48.9, "static_permittivity_tensor": [[22.9, 0, 9.5], [0, 68.1, 0], [9.5, 0, 19.4]], "electronic_permittivity_tensor": [[9.39, 0, 2.32], [0, 14.6, 0], [2.32, 0, 7.26]], "born_charges_e": [{"site": "Ba", "mean": 3.13, "tensor": [[2.77, 0, 0.95], [0, 2.93, 0], [0.16, 0, 3.7]]}, {"site": "Bi", "mean": 5.03, "tensor": [[4.43, 0, 0.43], [0, 7.29, 0], [0.66, 0, 3.36]]}, {"site": "O", "mean": -2.91, "tensor": [[-2.56, 0, 0.46], [0, -2.53, 0], [0.77, 0, -3.64]]}, {"site": "Te1", "mean": -3.68, "tensor": [[-3.44, 0, -1.38], [0, -5.35, 0], [-1.51, 0, -2.25]]}, {"site": "Te2", "mean": -3.41, "tensor": [[-2.92, 0, -1.15], [0, -5.02, 0], [-0.84, 0, -2.29]]}], "infrared_active_frequencies_cm-1": [52, 63, 65, 74, 86, 105, 106, 121, 133, 259, 291, 468], "permittivity_that_each_adds": [3.09, 3.65, 13.3, 1.11, 0.15, 2.47, 0.01, 0.39, 0.24, 0.81, 0.56, 0.55], "other_optical_frequencies_cm-1": [53, 58, 65, 75, 81, 94, 99, 125, 133, 271, 275, 509], "highest_polar_longitudinal_frequency_cm-1": 532}, "ground_state": {"method": "r²SCAN+rVV10", "program": "dft", "energy_above_hull_meV_per_atom": 0, "magnetic_order": "none"}, "notes_on_the_results": {"notes": ["Of the 26.4 that the ions add to the mean permittivity, 13.3 comes from the vibration at 65 cm⁻¹ (kinetic energy 63% Te, 26% Ba and 10% Bi), 3.65 from that at 63 cm⁻¹ (51% Bi and 44% Ba) and 3.09 from that at 52 cm⁻¹ (66% Te and 31% Ba). The polar vibrations' mean frequency, weighted by what each adds and taken over inverse squares, is 68 cm⁻¹.", "The lowest optical vibration's kinetic energy is 66% Te and 31% Ba, and the highest one's 95% O.", "The structure's symmetry forbids piezoelectricity."]}, "run_times": {"this_property": ["r²SCAN+rVV10 finite-difference Γ-point phonons with their ground state (9 atoms, 60 k-points): 74 s on 16 vCPUs (AMD EPYC).", "r²SCAN DFPT permittivity and Born charges with their ground state (9 atoms, 60 k-points, 270-point k-mesh for the density and further k-points of its own for the field's response): 73 s on 16 vCPUs (AMD EPYC).", "Together these used 39 vCPU-minutes."]}}